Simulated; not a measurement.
{"formula": "ZnTaO3F", "space_group": "P-1", "property": "point defect", "of": {"defect": "O vacancy", "site": ["O", "2i", 0.2431, 0.3097, 0.4955]}, "method": {"name": "HSE06 supercell at one k-point, with the atoms held where r²SCAN left them after a search in PBEsol, and corrected for its size", "program": "VASP 6.6.1, with our DFT code for the band gap and the permittivities, and pydefect 0.10.1 for the correction", "known_error": "Seven anion vacancies' levels were 0.5 eV from measured ones on average."}, "notes": ["Only the nearest neighbours are listed, so longer bonds may be left out.", "In such a compound of Ta, HSE06's gap may be too wide as well as too narrow, and the levels' depths err with it.", "The remaining notes are on the crystal's structure and ground state.", "In a wide-gap oxide of Ti, V, Nb, Ta, Mo or W, the gap in r²SCAN is typically 0 to 15% below the measured edge of absorption, by our tests."], "caution": "Some of these results are doubtful; see the notes after them.", "values": {"host_band_gap_eV": 5.98, "stable_charges": [2, 0, -1], "further_charges_may_be_stable": true, "transition_levels": [{"charges": "+2/0", "above_valence_band_eV": 4.17, "below_conduction_band_eV": 1.81}, {"charges": "0/-1", "above_valence_band_eV": 4.83, "below_conduction_band_eV": 1.15}]}, "structure": {"cell": {"a": 3.788, "b": 6.655, "c": 6.503, "alpha": 69.05, "beta": 88.51, "gamma": 87.3}, "sites": [["Zn", "2i", 0.1253, 0.3488, 0.2076], ["Ta", "2i", 0.2494, 0.1603, 0.7856], ["O", "2i", 0.212, 0.384, 0.9021], ["O", "2i", 0.2431, 0.3097, 0.4955], ["O", "2i", 0.2504, 0.9191, 0.1417], ["F", "2i", 0.2679, 0.8665, 0.739]], "relaxed_in": "r²SCAN", "starting_structure": "a calculated one from the Open Quantum Materials Database"}, "ground_state": {"method": "r²SCAN", "program": "our DFT code", "energy_above_hull_meV_per_atom": 33, "magnetic_order": "none"}, "notes_on_the_results": {"notes": ["Charges from +2 to −2 were calculated, in a supercell of 72 atoms whose images lie 9.9 Å apart. There, at one mean-value k-point, away from Γ, VASP relaxed 16 defect structures with PBEsol, and then, with r²SCAN, the best at each charge that the defect held. A relaxation stops, often at its first step in the second functional, once it is predicted to gain under 4 meV more in the first or 8 meV in the second, and that gain is counted. One that runs out of steps may have up to 50 meV left. The size correction (after Kumagai and Oba) uses a static permittivity of 8.0 to 17.6 by axis. Of three sites it is on the one that is lowest at a charge of +2, by 0.47 and 0.68 eV in PBEsol. Its other charges were started only there, and on another site its levels may differ.", "VASP then ran HSE06 on five of the defect's structures and on the perfect cell, with the atoms held. Those are the states that were stable in r²SCAN or might become so, and the hybrid hasn't tested any other charge. The valence-band top is the perfect cell's highest level, moved by r²SCAN's step from its k-point to the true top, and the gap of 6.0 eV is HSE06's by our DFT code. These values leave out spin–orbit coupling, which narrows the ground state's gap by 0.02 eV.", "As the Fermi level rises through the gap, the defect's charge goes from +2 to 0, then −1. (+2/0) lies 4.17 eV above the valence-band top and 1.81 eV below the conduction-band bottom. It takes more than one electron at once (negative U), and there the charge +1 lies 0.29 eV higher. (0/−1) lies 4.83 eV above the valence-band top and 1.15 eV below the conduction-band bottom.", "Counting from the valence-band top, the study from r²SCAN's energies, in the same gap, has (+2/0) at 4.11 eV; (0/−1) at 4.82 eV.", "At a charge of +2, one F atom nearby moves 2.7 Å, into the empty site, and then has 1 Ta at 1.94 Å and 1 Zn at 2.00 Å. At a charge of 0, one Zn atom nearby moves 1.1 Å towards the site, and then has 1 O at 2.06 Å and 1 F at 2.14 Å. At a charge of −1, with one unpaired electron and 84% of the atoms' spin on one Ta, one Zn atom nearby moves 1.1 Å towards the site, and then has 1 O at 2.10 Å and 1 F at 2.21 Å.", "The study in r²SCAN has these doubts, which the hybrid hasn't tested. With the Fermi level at the conduction-band bottom, F on O's site and a distant vacancy of F together cost 1.7 eV less, so there this vacancy may turn into such a pair."]}, "run_times": {"this_property": ["Our DFT code, r²SCAN single point (12 atoms, 54 k-points): 10 s on 4 vCPUs (AMD EPYC).", "Our DFT code, HSE06 single point with band energies (12 atoms, 45 k-points, bands at 8 k-points): 94 s on 16 vCPUs (AMD EPYC).", "Our DFT code, r²SCAN single point with band energies (12 atoms, 128 k-points, bands at 4 k-points): 14 s on 4 vCPUs (AMD EPYC).", "Our DFT code, r²SCAN DFPT Γ-point phonons, permittivity and Born charges with their ground state (12 atoms, 54 k-points, further k-points of its own for the field's response): 24 s on 16 vCPUs (AMD EPYC).", "pydefect, finite-size charge corrections, 20 runs: 2 to 4 s each on 4 vCPUs, summing to 47 s.", "Its runs, timed or not, include those on the perfect crystal, and the semilocal search for the defect's structures."]}}